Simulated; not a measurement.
{"formula": "FeNbO4", "space_group": "Pnc2", "property": "magnetic ground state among collinear orders", "method": {"name": "r²SCAN+U (U = 2.5 eV on Fe)", "program": "dft", "known_error": "On oxides and halides with a U in our tests, it told rightly whether a magnet has a net moment or is an antiferromagnet in 158 of 184, missed measured ordered moments by 0.3 μB on average, and gave an order to 10 of 11 that really have none. Its competing phases and elements may have used any of our builds. Put on one zero, their energies agreed within 0.13 meV per atom in nine of ten, but about one magnetic run in fifty ended in another state."}, "notes": ["The moments are spins alone, and a site's is that within a sphere whose radius is about 0.4 of its atom's shortest bond.", "A label such as O2 counts that element's sites, in the structure's order.", "In our tests on oxides, the gap in r²SCAN with a U missed measured ones by 0.5 eV on average, and was about as often too wide as too narrow."], "caution": "Some of these results are doubtful; see the notes after them.", "structure": {"cell": {"a": 4.978, "b": 4.686, "c": 5.634}, "sites": [["Fe", "2a", 0, 0, 0], ["Nb", "2b", 0.5, 0, 0.3589], ["O", "4c", 0.1803, 0.2245, 0.2795], ["O", "4c", 0.332, 0.7293, 0.5554]], "relaxed_in": "r²SCAN+U (U = 2.5 eV on Fe)", "starting_structure": "a calculated one from the Alexandria database"}, "values": {"magnetic_order": "antiferromagnetic", "kind_of_order_is_decided_in_this_method": true, "net_moment_μB_per_formula_unit": 0.0, "site_moments_μB": {"Fe": [4.0, -4.0], "O2": [0.07, -0.07]}, "list_of_orders": [{"order": "the ground state's order (spins opposed in all of the Fe–Fe pairs at 3.67 Å, none at 4.98 Å and none at 5.64 Å)", "energy_meV_per_magnetic_atom": -66}, {"order": "spins opposed in all of the Fe–Fe pairs at 3.67 Å, all at 4.98 Å and none at 5.64 Å", "energy_meV_per_magnetic_atom": -66}, {"order": "spins opposed in half of the Fe–Fe pairs at 3.67 Å, all at 4.98 Å and all at 5.64 Å", "energy_meV_per_magnetic_atom": -37}, {"order": "spins opposed in half of the Fe–Fe pairs at 3.67 Å, none at 4.98 Å and none at 5.64 Å", "energy_meV_per_magnetic_atom": -37}, {"order": "parallel spins", "energy_meV_per_magnetic_atom": 0}]}, "ground_state": {"method": "r²SCAN+U", "program": "dft", "energy_above_hull_meV_per_atom": 12}, "notes_on_the_results": {"notes": ["By their coarse meshes of k-points, the list's energies can be several meV off.", "The crystal lies 12 meV per atom above another structure of this formula, a measured one (COD 2002235) in space group P2/c.", "Spins are opposed in all of the Fe–Fe pairs at 3.66 Å and in none at 4.69 Å. The spins form alternating (001) layers, 2.8 Å apart.", "This is the lowest state found from 11 collinear starts. The list's distances and energies, per Fe, are from rougher runs with fewer k-points, on the structure relaxed from parallel spins. With the two compared states relaxed and with the full k-points, this state lies 69 meV per Fe below parallel spins. The list leaves out further states, from −36 up."]}}